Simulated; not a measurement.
{"formula": "Sr2Bi2O7", "space_group": "Imma", "property": "point defect", "of": {"defect": "Cr on Bi's site", "site": ["Bi", "4b", 0, 0, 0.5]}, "method": {"name": "r²SCAN supercell at one k-point, searched from several starting structures in PBEsol, corrected for its size, and set against HSE06's band edges", "program": "VASP 6.6.1, with our DFT code for the band edges and the permittivity, and pydefect 0.10.1 for the correction", "known_error": "Twenty-nine levels of Ti to Cu, nearly all in tetrahedral semiconductors, were 0.2 eV from measured ones on average, but both in gaps of over 3.5 eV were 0.8 too high; formation energies were 0.5 eV off for Schottky and Frenkel pairs, nearly all in halides, and a like calculation of neutral oxygen vacancies was 0.8 eV off."}, "notes": ["Where Cr has a partly filled d or f shell, its levels are less sure, since r²SCAN misplaces such a shell.", "Only the nearest neighbours are listed, so longer bonds may be left out."], "caution": "Some of these results are doubtful; see the notes after them.", "values": {"host_band_gap_eV": 1.67, "stable_charges": [1, 0], "further_charges_may_be_stable": true, "transition_levels": [{"charges": "+1/0", "above_valence_band_eV": 1.32, "below_conduction_band_eV": 0.35, "kind": "electron localised at the defect"}], "formation_energy_with_fermi_level_at_valence_band_top_eV": {"+1": 0.91, "0": 2.23}, "formation_energy_with_fermi_level_in_mid_gap_eV": 1.74, "growth_for_these_energies": {"chemical_potentials_from_elements_at_0_K_eV": {"Cr": -7.07, "Bi": -2.4}, "in_equilibrium_with": ["solid SrBiO₃ from the Materials Project", "solid SrCrO₄ from the Materials Project"]}, "unpaired_electrons": {"+1": 0, "0": 1}, "capture_of_a_carrier": {"charge_before": 0, "captures": "hole", "zero_phonon_line_eV": 1.32, "relaxation_energy_eV": 0.58, "mean_phonon_energy_meV": 60, "huang_rhys_factor": null, "classical_barrier_to_nonradiative_capture_eV": 0.23, "emission_peak_if_radiative_eV": 0.74, "emission_width_at_300_K_eV": 0.48}}, "structure": {"cell": {"a": 7.814, "b": 10.811, "c": 7.892}, "sites": [["Sr", "4a", 0, 0, 0], ["Sr", "4c", 0.25, 0.25, 0.25], ["Bi", "4b", 0, 0, 0.5], ["Bi", "4d", 0.25, 0.25, 0.75], ["O", "4e", 0, 0.25, 0.8526], ["O", "8h", 0, 0.0949, 0.2747], ["O", "16j", 0.2115, 0.1185, 0.5599]], "relaxed_in": "r²SCAN", "starting_structure": "a guess, made by putting other elements into another crystal's structure, and relaxing or resizing it with learned potentials"}, "ground_state": {"method": "r²SCAN", "program": "our DFT code", "energy_above_hull_meV_per_atom": 0, "magnetic_order": "none"}, "notes_on_the_results": {"notes": ["Charges from +1 to −1 were calculated, in a supercell of 88 atoms whose images lie 11.1 Å apart. There, at one mean-value k-point, away from Γ, VASP relaxed 20 defect structures with PBEsol, and then, with r²SCAN, the best at each charge that the defect held. A relaxation stops, often at its first step in the second functional, once it is predicted to gain under 4 meV more in the first or 8 meV in the second, and that gain is counted. One that runs out of steps may have up to 50 meV left. The size correction (after Kumagai and Oba) uses a static permittivity of 15 to 24 by axis. Of two sites it is on the one that is lowest at a charge of +1, by 0.08 eV in PBEsol. Its other charges were started only there, and on another site its levels may differ.", "Aligned by the mean electrostatic potential, HSE06's valence-band top lies 0.79 eV below r²SCAN's, and its conduction-band bottom 0.14 eV above r²SCAN's, whose gap is 0.74 eV with the supercell's settings. These values leave out spin–orbit coupling, which widens the ground state's gap by 0.04 eV. Unless it is said below, a deep level stays put while those edges move, so its depth changes by that edge's shift.", "At the level (+1/0) the electron is localised on a single Cr (one with 6 O neighbours). Its energy is taken from the orbital that it fills, in the distorted cell with that orbital empty, since r²SCAN would spread it out, and moves with the conduction-band bottom from r²SCAN to HSE06. It isn't known whether the defect can turn negative, since no starting structure put a second electron into the first one's distortion.", "At a charge of +1, it has 6 O at 1.69 to 2.17 Å, where Bi had 6 O at 2.05 to 2.14 Å. At a charge of 0 the defect has the localised electron. 67% of its orbital is on one Cr, with 13% in all on two O nearby. The Cr's 6 bonds to O, of 1.69 to 2.17 Å, change by between −0.34 and +0.41 Å. The Cr moves 0.43 Å relative to those neighbours.", "By these energies the crystal can't form from O₂ at 1000 K and 1 bar (−1.10 eV for O), so the growth that needs the least of that gas is taken, whether or not it is the best.", "At a charge of 0 the defect can capture a hole from the valence-band top, which frees 1.32 eV. The atoms then move, by 7.1 amu^½ Å in mass-weighted distance, and give 0.58 eV to phonons, so the emission peaks at 0.74 eV. Of that relaxation, 0.26 eV is the correction for the cell's size, mostly for the ions' polarisation beyond it. The motion and its forces are only those within the cell. By the forces that set off that motion, the phonons' mean energy is 60 meV, and so the Huang–Rhys factor is 9.7. That makes the band 0.44 eV wide at half its height in the cold, and 0.48 eV at 300 K. The two states' parabolas cross 0.23 eV up, which is the classical barrier to capture without light. Any error in HSE06's gap passes into these energies. Stiff modes rule the phonons' mean energy, and far softer ones the atoms' motion, so that Huang–Rhys factor can't be trusted. This isn't the light of a transition within Cr's own d or f shells, which wasn't calculated. The hole is taken from its band's edge, though by this method it first traps itself in this crystal, by 0.34 eV, which would lower the zero-phonon line by as much. In our tests in GaN, this method's emission peaks were 0.15 to 0.9 eV too low.", "The remaining notes are on the crystal's structure and ground state.", "At its size, the gap in r²SCAN is typically 20 to 40% too narrow, by our tests, and can be under half the real one."]}, "run_times": {"this_property": ["Our DFT code, r²SCAN single point (22 atoms, 3×3×3 k-mesh): 12 s on 4 vCPUs (AMD EPYC).", "Our DFT code, HSE06 single point with band energies (22 atoms, 48 k-points, bands at 3 k-points): 16 min on 16 vCPUs (AMD EPYC).", "Our DFT code, r²SCAN single point with band energies (22 atoms, 4×4×4 k-mesh, bands at 4 k-points): 23 s on 4 vCPUs (AMD EPYC).", "Our DFT code, r²SCAN DFPT Γ-point phonons, permittivity and Born charges with their ground state (22 atoms, 4×4×4 k-mesh, further k-points of its own for the field's response): 2.1 min on 16 vCPUs (AMD EPYC).", "pydefect, finite-size charge corrections, 25 runs: 2 to 4 s each on 4 vCPUs (AMD EPYC), summing to 77 s.", "Its runs, timed or not, include those on the perfect crystal, and any on an element, but not those behind its hull of competing phases."]}}